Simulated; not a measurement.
{"series": "Capture at the (0/-1) level of Ge_Al in α-Al₂O₃, alone and with a neighbouring defect", "what_changes": "the neighbour", "about": "These values are gathered from the members' own records, and the series may have further members that aren't given here. A pair of members is compared in the methods that have both. The methods disagree on it if two put it in opposite orders, each by more than any stated margin, and it's otherwise too close to tell if one is within that margin. Signs are counted likewise. A percentage is null where the mean size is within the margin. Agreement between methods doesn't show that they're right.", "quantities": [{"quantity": "the level above the valence band, in eV", "methods_and_checks": ["DFT, in supercells of 120 to 224 sites, with the screened hybrid HSE06, r²SCAN with 1/ε∞ of exact exchange (DD-r²SCAN), the middle-range hybrid HISS and plain r²SCAN. Each has its own band edges and its own curves, along the line between the two charges' minima. A small v is a vacancy. HSE06's levels passed their lab check, missing 55 measured ones, mostly in Si, Ge and GaN, by 0.13 eV on average (10% of the gap), while HISS's and r²SCAN's failed it. HSE06's differences within a host missed by 0.14 eV, nearly their own mean size, its only three in oxides were about 0.4 eV too shallow, and no gate oxide or silicon nitride was checked."], "members": [{"member": "Ge_Al", "note": "0 is never the stable charge.", "HSE06": 5.26, "DD-r²SCAN": 6.43, "HISS": 5.91, "r²SCAN": 4.52}, {"member": "Ge_Al–v_O", "HSE06": 5.99, "DD-r²SCAN": 7.27, "HISS": 6.77, "r²SCAN": 5.27}, {"member": "Ge_Al–H_i", "HSE06": 5.8, "DD-r²SCAN": 6.84, "HISS": 6.46, "r²SCAN": 4.94}, {"member": "C_O–Ge_Al", "HSE06": 4.42, "DD-r²SCAN": 5.65, "HISS": 5.17, "r²SCAN": 3.7}, {"member": "Ge_Al–N_O", "note": "-1 is never the stable charge.", "HSE06": 6.57, "DD-r²SCAN": 7.72, "HISS": 7.32, "r²SCAN": 5.71}, {"member": "Ge_Al–O_i", "note": "0 is never the stable charge. Its own record has further notes.", "HSE06": 3.31, "DD-r²SCAN": 4.39, "HISS": 3.84, "r²SCAN": 2.6}, {"member": "F_O–Ge_Al", "note": "-1 is never the stable charge.", "HSE06": 7.52, "DD-r²SCAN": 8.55, "HISS": 8.19, "r²SCAN": 6.7}, {"member": "Ge_Al–Mg_Al", "note": "-1 is never the stable charge.", "HSE06": 6.48, "DD-r²SCAN": 7.7, "HISS": 7.3, "r²SCAN": 5.62}, {"member": "Ge_Al–Si_Al", "note": "-1 is never the stable charge.", "HSE06": 7.17, "DD-r²SCAN": 8.12, "HISS": 7.8, "r²SCAN": 6.33}, {"member": "Cl_O–Ge_Al", "HSE06": 6.99, "DD-r²SCAN": 7.97, "HISS": 7.64, "r²SCAN": 6.16}, {"member": "Ca_Al–Ge_Al", "note": "-1 is never the stable charge.", "HSE06": 6.51, "DD-r²SCAN": 7.72, "HISS": 7.31, "r²SCAN": 5.66}, {"member": "Ge_Al–Zn_Al", "note": "-1 is never the stable charge.", "HSE06": 6.54, "DD-r²SCAN": 7.74, "HISS": 7.35, "r²SCAN": 5.69}, {"member": "Ga_Al–Ge_Al", "note": "0 is never the stable charge.", "HSE06": 5.28, "DD-r²SCAN": 6.44, "HISS": 5.93, "r²SCAN": 4.54}, {"member": "Ge_Al–Ge_Al", "note": "-1 is never the stable charge. Its own record has further notes.", "HSE06": 6.52, "DD-r²SCAN": 7.73, "HISS": 7.33, "r²SCAN": 5.67}, {"member": "Ge_Al–Y_Al", "note": "0 is never the stable charge. Its own record has further notes.", "HSE06": 5.19, "DD-r²SCAN": 6.38, "HISS": 5.85, "r²SCAN": 4.45}, {"member": "Ge_Al–Zr_Al", "note": "Its own record has further notes.", "HSE06": 6.71, "DD-r²SCAN": 7.83, "HISS": 7.48, "r²SCAN": 5.85}, {"member": "Ge_Al–La_Al", "note": "0 is never the stable charge.", "HSE06": 5.11, "DD-r²SCAN": 6.32, "HISS": 5.78, "r²SCAN": 4.36}, {"member": "Ge_Al–Hf_Al", "HSE06": 6.76, "DD-r²SCAN": 7.88, "HISS": 7.52, "r²SCAN": 5.91}], "agreement": {"margin": 0.03, "all methods": {"on_each_member's_sign": {"agree": 18, "disagree": 0}, "on_each_pair's_order": {"agree": 143, "disagree": 0, "too_close_to_tell": 10}}, "DD-r²SCAN against HSE06": {"on_each_member's_sign": {"agree": 18, "disagree": 0}, "on_each_pair's_order": {"agree": 143, "disagree": 0, "too_close_to_tell": 10}, "mean_absolute_difference_as_percent_of_the_mean_size": 19.0, "mean_absolute_difference_in_changes_between_members_as_percent_of_their_mean_size": 8.8}, "HISS against HSE06": {"on_each_member's_sign": {"agree": 18, "disagree": 0}, "on_each_pair's_order": {"agree": 143, "disagree": 0, "too_close_to_tell": 10}, "mean_difference": 0.712, "mean_absolute_difference_as_percent_of_the_mean_size": 11.9, "mean_absolute_difference_in_changes_between_members_as_percent_of_their_mean_size": 7.8}, "r²SCAN against HSE06": {"on_each_member's_sign": {"agree": 18, "disagree": 0}, "on_each_pair's_order": {"agree": 147, "disagree": 0, "too_close_to_tell": 6}, "mean_difference": -0.803, "mean_absolute_difference_as_percent_of_the_mean_size": 13.4, "mean_absolute_difference_in_changes_between_members_as_percent_of_their_mean_size": 5.6}}}, {"quantity": "the mean of the two charges' relaxation energies, in eV", "methods_and_checks": ["DFT, in supercells of 120 to 224 sites, with the screened hybrid HSE06, r²SCAN with 1/ε∞ of exact exchange (DD-r²SCAN), the middle-range hybrid HISS and plain r²SCAN. Each has its own band edges and its own curves, along the line between the two charges' minima. A small v is a vacancy. These missed their lab check: 20 in HSE06, mostly in GaN, were too large by 0.17 eV on average (53% of their mean), as an offset and not a factor, though changes within a host were good to 28%."], "members": [{"member": "Ge_Al", "note": "0 is never the stable charge.", "HSE06": 1.72, "DD-r²SCAN": 1.86, "r²SCAN": 1.65}, {"member": "Ge_Al–v_O", "HSE06": 1.27, "DD-r²SCAN": 1.37, "HISS": 1.38, "r²SCAN": 1.25}, {"member": "Ge_Al–H_i", "HSE06": 2.04, "DD-r²SCAN": 2.38, "HISS": 2.35, "r²SCAN": 1.93}, {"member": "C_O–Ge_Al", "HSE06": 1.32, "DD-r²SCAN": 1.39, "HISS": 1.39, "r²SCAN": 1.3}, {"member": "Ge_Al–N_O", "note": "-1 is never the stable charge. HSE06's and r²SCAN's rest on an extended curve.", "HSE06": 2.0, "DD-r²SCAN": 2.24, "HISS": 2.22, "r²SCAN": 1.93}, {"member": "Ge_Al–O_i", "note": "0 is never the stable charge. Its own record has further notes.", "HSE06": 2.58, "DD-r²SCAN": 2.89, "HISS": 2.88, "r²SCAN": 2.36}, {"member": "F_O–Ge_Al", "note": "-1 is never the stable charge. HSE06's, DD-r²SCAN's, HISS's and r²SCAN's rest on an extended curve.", "HSE06": 1.95, "DD-r²SCAN": 2.15, "HISS": 2.13}, {"member": "Ge_Al–Mg_Al", "note": "-1 is never the stable charge. HSE06's and r²SCAN's rest on an extended curve.", "HSE06": 2.04, "DD-r²SCAN": 2.27, "HISS": 2.27}, {"member": "Ge_Al–Si_Al", "note": "-1 is never the stable charge. HSE06's and r²SCAN's rest on an extended curve.", "HSE06": 1.72, "DD-r²SCAN": 1.81, "HISS": 1.82, "r²SCAN": 1.67}, {"member": "Cl_O–Ge_Al", "note": "r²SCAN's rests on an extended curve.", "HSE06": 1.5, "DD-r²SCAN": 1.62, "HISS": 1.6, "r²SCAN": 1.49}, {"member": "Ca_Al–Ge_Al", "note": "-1 is never the stable charge. HSE06's and r²SCAN's rest on an extended curve.", "HSE06": 2.02, "DD-r²SCAN": 2.25, "HISS": 2.24, "r²SCAN": 1.95}, {"member": "Ge_Al–Zn_Al", "note": "-1 is never the stable charge. HSE06's and r²SCAN's rest on an extended curve.", "HSE06": 2.03, "DD-r²SCAN": 2.27, "HISS": 2.27, "r²SCAN": 1.96}, {"member": "Ga_Al–Ge_Al", "note": "0 is never the stable charge.", "HSE06": 1.72, "DD-r²SCAN": 1.86, "r²SCAN": 1.65}, {"member": "Ge_Al–Ge_Al", "note": "-1 is never the stable charge. Its own record has further notes. HSE06's and r²SCAN's rest on an extended curve.", "HSE06": 2.01, "DD-r²SCAN": 2.21, "HISS": 2.23, "r²SCAN": 1.94}, {"member": "Ge_Al–Y_Al", "note": "0 is never the stable charge. Its own record has further notes.", "HSE06": 1.72, "HISS": 1.87, "r²SCAN": 1.65}, {"member": "Ge_Al–Zr_Al", "note": "Its own record has further notes.", "HSE06": 1.52, "DD-r²SCAN": 1.61, "r²SCAN": 1.54}, {"member": "Ge_Al–La_Al", "note": "0 is never the stable charge.", "HSE06": 1.72, "r²SCAN": 1.65}, {"member": "Ge_Al–Hf_Al", "note": "HSE06's and r²SCAN's rest on an extended curve.", "HSE06": 1.84, "DD-r²SCAN": 1.91, "HISS": 1.89, "r²SCAN": 1.75}]}, {"quantity": "the classical barrier to capturing an electron, in eV, where the level is in the gap and the curves give one under 2.5", "methods_and_checks": ["DFT, in supercells of 120 to 224 sites, with the screened hybrid HSE06, r²SCAN with 1/ε∞ of exact exchange (DD-r²SCAN), the middle-range hybrid HISS and plain r²SCAN. Each has its own band edges and its own curves, along the line between the two charges' minima. A small v is a vacancy. These missed their lab check: half of 16 in HSE06 were 0.12 to 2.3 eV where the measured activation energy is under 0.09, so a high one doesn't show that the real capture is slow."], "members": [{"member": "Ge_Al", "note": "0 is never the stable charge."}, {"member": "Ge_Al–v_O", "r²SCAN": 0.08}, {"member": "Ge_Al–H_i", "note": "DD-r²SCAN's and HISS's rest on an extended curve.", "HSE06": 0.0, "DD-r²SCAN": 0.03, "HISS": 0.01, "r²SCAN": 0.0}, {"member": "C_O–Ge_Al"}, {"member": "Ge_Al–N_O", "note": "-1 is never the stable charge. HSE06's, DD-r²SCAN's and r²SCAN's rest on an extended curve.", "HSE06": 0.03, "DD-r²SCAN": 0.0, "HISS": 0.0, "r²SCAN": 0.04}, {"member": "Ge_Al–O_i", "note": "0 is never the stable charge. Its own record has further notes. r²SCAN's rests on an extended curve."}, {"member": "F_O–Ge_Al", "note": "-1 is never the stable charge. HSE06's, DD-r²SCAN's and r²SCAN's rest on an extended curve.", "DD-r²SCAN": 0.06}, {"member": "Ge_Al–Mg_Al", "note": "-1 is never the stable charge. HSE06's, DD-r²SCAN's and r²SCAN's rest on an extended curve.", "HSE06": 0.02, "DD-r²SCAN": 0.01, "HISS": 0.0, "r²SCAN": 0.02}, {"member": "Ge_Al–Si_Al", "note": "-1 is never the stable charge. DD-r²SCAN's rests on an extended curve.", "DD-r²SCAN": 0.0, "HISS": 0.01}, {"member": "Cl_O–Ge_Al", "note": "DD-r²SCAN's, HISS's and r²SCAN's rest on an extended curve.", "HSE06": 0.03, "DD-r²SCAN": 0.03, "HISS": 0.0, "r²SCAN": 0.05}, {"member": "Ca_Al–Ge_Al", "note": "-1 is never the stable charge. HSE06's, DD-r²SCAN's and r²SCAN's rest on an extended curve.", "HSE06": 0.02, "DD-r²SCAN": 0.01, "HISS": 0.0, "r²SCAN": 0.03}, {"member": "Ge_Al–Zn_Al", "note": "-1 is never the stable charge. HSE06's, DD-r²SCAN's and r²SCAN's rest on an extended curve.", "HSE06": 0.03, "DD-r²SCAN": 0.0, "HISS": 0.0, "r²SCAN": 0.03}, {"member": "Ga_Al–Ge_Al", "note": "0 is never the stable charge. DD-r²SCAN's rests on an extended curve."}, {"member": "Ge_Al–Ge_Al", "note": "-1 is never the stable charge. Its own record has further notes. HSE06's, DD-r²SCAN's and r²SCAN's rest on an extended curve.", "HSE06": 0.02, "DD-r²SCAN": 0.0, "HISS": 0.0, "r²SCAN": 0.03}, {"member": "Ge_Al–Y_Al", "note": "0 is never the stable charge. Its own record has further notes."}, {"member": "Ge_Al–Zr_Al", "note": "Its own record has further notes. HSE06's, DD-r²SCAN's, HISS's and r²SCAN's rest on an extended curve.", "HSE06": 0.02, "DD-r²SCAN": 0.01, "HISS": 0.0, "r²SCAN": 0.03}, {"member": "Ge_Al–La_Al", "note": "0 is never the stable charge."}, {"member": "Ge_Al–Hf_Al", "note": "HSE06's, DD-r²SCAN's, HISS's and r²SCAN's rest on an extended curve.", "HSE06": 0.05, "DD-r²SCAN": 0.0, "HISS": 0.02, "r²SCAN": 0.06}]}, {"quantity": "the classical barrier to capturing a hole, in eV, where the level is in the gap and the curves give one under 2.5", "methods_and_checks": ["DFT, in supercells of 120 to 224 sites, with the screened hybrid HSE06, r²SCAN with 1/ε∞ of exact exchange (DD-r²SCAN), the middle-range hybrid HISS and plain r²SCAN. Each has its own band edges and its own curves, along the line between the two charges' minima. A small v is a vacancy. These missed their lab check: half of 16 in HSE06 were 0.12 to 2.3 eV where the measured activation energy is under 0.09, so a high one doesn't show that the real capture is slow."], "members": [{"member": "Ge_Al", "note": "0 is never the stable charge. HSE06's is over 2.5."}, {"member": "Ge_Al–v_O", "note": "HSE06's is over 2.5."}, {"member": "Ge_Al–H_i", "note": "HSE06's is over 2.5."}, {"member": "C_O–Ge_Al"}, {"member": "Ge_Al–N_O", "note": "-1 is never the stable charge. HSE06's is over 2.5."}, {"member": "Ge_Al–O_i", "note": "0 is never the stable charge. Its own record has further notes. HSE06's and r²SCAN's rest on an extended curve.", "r²SCAN": 0.06}, {"member": "F_O–Ge_Al", "note": "-1 is never the stable charge. HSE06's is over 2.5."}, {"member": "Ge_Al–Mg_Al", "note": "-1 is never the stable charge. HSE06's is over 2.5."}, {"member": "Ge_Al–Si_Al", "note": "-1 is never the stable charge. HSE06's is over 2.5."}, {"member": "Cl_O–Ge_Al", "note": "HSE06's is over 2.5."}, {"member": "Ca_Al–Ge_Al", "note": "-1 is never the stable charge. HSE06's is over 2.5."}, {"member": "Ge_Al–Zn_Al", "note": "-1 is never the stable charge. HSE06's is over 2.5."}, {"member": "Ga_Al–Ge_Al", "note": "0 is never the stable charge. HSE06's is over 2.5."}, {"member": "Ge_Al–Ge_Al", "note": "-1 is never the stable charge. Its own record has further notes. HSE06's is over 1.3."}, {"member": "Ge_Al–Y_Al", "note": "0 is never the stable charge. Its own record has further notes. HSE06's is over 2.5."}, {"member": "Ge_Al–Zr_Al", "note": "Its own record has further notes. HSE06's is over 2.5."}, {"member": "Ge_Al–La_Al", "note": "0 is never the stable charge."}, {"member": "Ge_Al–Hf_Al", "note": "HSE06's is over 2.5."}]}]}